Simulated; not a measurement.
{"formula": "Zr2RhSi", "space_group": "Pmc2_1", "property": "plasma frequency and Fermi velocity", "method": {"name": "r²SCAN", "program": "The DFT code and BoltzTraP2 26.3.1", "known_error": "In our tests on 28 metals, its plasma frequencies missed the measured ones by 13% in the median and were mostly too high, most of all in the magnets Fe and FeSn, at 1.7 and 2.6 times the measured."}, "notes": ["BoltzTraP2 interpolated the bands from 1575 irreducible k-points. The sums over the Fermi surface are at 300 K, without spin–orbit coupling. The plasma frequency is Drude's, unscreened. All electrons are taken to have one mean free path λ, which isn't calculated. Correlations that make electrons heavier are left out."], "structure": {"cell": {"a": 3.938, "b": 5.427, "c": 6.86}, "sites": [["Zr", "2a", 0, 0.1209, 0], ["Zr", "2b", 0.5, 0.3833, 0.3515], ["Rh", "2a", 0, 0.391, 0.6278], ["Si", "2b", 0.5, 0.1097, 0.7177]], "relaxed_in": "r²SCAN", "starting_structure": "a calculated one from the Open Quantum Materials Database"}, "values": {"plasma_frequency_eV": 2.76, "rms_fermi_velocity_1e5_m_per_s": 2.59, "resistivity_times_mean_free_path_1e-16_ohm_m2": 19.0, "lowest_plasma_frequency_eV": 1.95, "highest_plasma_frequency_eV": 3.38, "resistivity_times_mean_free_path_along_best_axis_1e-16_ohm_m2": 14.4, "resistivity_times_mean_free_path_along_worst_axis_1e-16_ohm_m2": 32.1}, "ground_state": {"method": "r²SCAN", "program": "dft", "energy_above_hull_meV_per_atom": 82, "magnetic_order": "none"}, "notes_on_the_results": {"notes": ["The plasma frequency is 3.38 eV along a, 2.76 along c and 1.95 along b, with a root mean square of 2.76. On their own k-mesh, these sums have 0.80 states per eV and atom at the Fermi level.", "The resistivity times λ is 14.4 × 10⁻¹⁶ Ω m² along a, 17.5 along c and 32.1 along b, with a harmonic mean of 19.0."]}, "run_times": {"this_property": ["r²SCAN single point with band energies (8 atoms, 280 k-points, bands at 96 k-points): 32 s on 4 vCPUs (Intel Xeon).", "r²SCAN single point with band energies, 6 runs (8 atoms, 280 k-points): from 11 s (bands at 236 k-points) to 59 s (bands at 1,575 k-points) on 16 vCPUs (Intel Xeon), summing to 2.5 min.", "BoltzTraP2, band interpolation and Boltzmann transport, 4 runs (8 atoms, 8 bands): from 3 s (96 irreducible k-points) to 14 s (1,575 irreducible k-points) on 4 vCPUs (AMD EPYC), summing to 25 s.", "Together these used 45 vCPU-minutes."]}}